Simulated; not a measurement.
{"formula": "PdCrO2", "space_group": "R-3m", "property": "the elastic constants, and the bulk, shear and Young's moduli", "method": {"name": "small strains, starting from the crystal as relaxed in vdW-DF2", "program": "VASP 6.6.1", "run_in": "vdW-DF2", "as_run": ["VASP strained the relaxed crystal, in vdW-DF2."], "by_quantity": ["bulk modulus: vdW-DF2, Hill's mean"], "in_general": "The cell is strained slightly along each independent direction, its atoms are relaxed, and the elastic constants are read from the stresses, in the ground state's own method and magnetic order. The moduli are Hill's means for a dense polycrystal at 0 K. They say how a perfect crystal gives at first, and nothing of when it yields or breaks. Our DFT code, VASP or ABINIT gives the forces and stresses, and our own scripts fit the constants to them. Outside our DFT code they also relax the atoms, and they correct VASP's stress for its cutoff.", "caveats": ["The ground state's runs didn't search the filling of the open d or f shell, so a state of lower energy, perhaps with a gap, may have been missed."]}, "notes": ["VASP strained the relaxed crystal, in vdW-DF2."], "structure": {"cell": {"a": 3.014, "c": 18.653}, "sites": [["Pd", "3a", 0, 0, 0], ["Cr", "3b", 0, 0, 0.5], ["O", "6c", 0, 0, 0.1118]], "relaxed_in": "vdW-DF2", "starting_structure": "a calculated one from the Materials Project"}, "values": {"bulk_modulus_in_GPa": 151, "shear_modulus_in_GPa": 64, "Young's_modulus_in_GPa": 167}, "notes_on_the_results": {"notes": ["Elastic constants in GPa (atoms relaxed under strains of about 2%, x along a and y in the plane of a and b, averaged over magnetic domains): C₁₁ = 218, C₁₂ = 84.2, C₁₃ = 103, C₃₃ = 404, C₄₄ = 45.0, C₁₄ = −4.7.", "A polycrystal, by Hill's mean: bulk modulus 151 GPa, shear modulus 63.6 GPa, Young's modulus 167 GPa, Poisson's ratio 0.32."]}, "run_times": {"this_calculation": ["The learned potential PET-OMat, finite-difference Hessian to precondition DFT's relaxation, 9 runs (16 atoms): 12 to 14 s each on 4 vCPUs (AMD EPYC), summing to 2.0 min.", "VASP, vdW-DF2 relaxation in a fixed cell for the elastic constants, 9 runs (16 atoms, 990 k-points, spin-polarised): from 39 min (2 steps) to 3.8 h (3 steps) on 32 vCPUs, summing to 16 h.", "Together these used 512 vCPU-hours."]}}